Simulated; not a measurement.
{"formula": "SnNb3(PO4)6", "space_group": "R3", "property": "dielectric response", "method": {"name": "PBEsol+U (U = 3.5 eV on Nb) perturbation theory, at 0 K, in its magnetic order", "program": "dft", "known_error": "In our tests of PBEsol on magnetic insulators, nearly all with a U, the electronic permittivity was typically 17% above the measured one (17 crystals, whose mean errors ran from 5 to 40%), and the static one typically 15% off, mostly too high, and at worst by about 43% (19, many measured at room temperature), but no tested crystal had a moment on a 4d or 5d metal."}, "notes": ["The indices and the reflectance, at normal incidence, hold well below the gap and above the vibrations, and the polarisability is by Clausius and Mossotti's relation. A single permittivity is a mean over directions, and the single index and the reflectance follow from the mean electronic permittivity. The principal indices are listed lowest first, and the birefringence is their spread.", "Tensors have x along a and y in the plane of a and b, and a Born tensor is that of the atom at its site's listed position, with a row for each direction of the field. An element's sites are numbered in the structure's order.", "The listed frequencies are harmonic, at Γ and transverse, with each degenerate set given once, and a negative one is imaginary. Stability away from Γ wasn't calculated.", "The values leave out spin–orbit coupling.", "The remaining notes are on the crystal's structure and ground state.", "r²SCAN can choose the wrong magnetic order, or give one to a crystal that really has none."], "caution": "Some of these results are doubtful; see the notes after them.", "values": {"static_permittivity": null, "electronic_permittivity": 3.41, "ionic_permittivity": null, "refractive_index": 1.85, "principal_refractive_indices": [1.832, 1.852, 1.852], "birefringence": 0.02, "reflectance_below_the_gap": 0.088, "electronic_polarisability_Å3_per_formula_unit": 52.0, "static_permittivity_tensor": null, "electronic_permittivity_tensor": [[3.43, 0, 0], [0, 3.43, 0], [0, 0, 3.36]], "born_charges_e": [{"site": "Sn", "mean": 4.71, "tensor": [[4.69, -0.34, 0], [0.34, 4.69, 0], [0, 0, 4.74]]}, {"site": "Nb1", "mean": 6.98, "tensor": [[7.22, -0.29, 0], [0.29, 7.22, 0], [0, 0, 6.5]]}, {"site": "Nb2", "mean": 7.09, "tensor": [[7.24, 0.12, 0], [-0.12, 7.24, 0], [0, 0, 6.78]]}, {"site": "Nb3", "mean": 5.81, "tensor": [[5.88, -0.41, 0], [0.41, 5.88, 0], [0, 0, 5.66]]}, {"site": "P1", "mean": 4.73, "tensor": [[4.79, 0.19, 0.76], [-0.53, 5.2, -0.23], [1.33, 0.76, 4.22]]}, {"site": "P2", "mean": 4.5, "tensor": [[4.11, 0.17, 0.26], [-0.28, 5.13, -0.17], [1.01, 0.91, 4.26]]}, {"site": "O1", "mean": -2.23, "tensor": [[-1.45, 0.69, -0.83], [0.98, -2.75, 1.8], [-0.86, 1.16, -2.49]]}, {"site": "O2", "mean": -2.37, "tensor": [[-2.4, 1.85, -0.9], [1.48, -2.99, 1.1], [-0.94, 1.44, -1.73]]}, {"site": "O3", "mean": -2.41, "tensor": [[-1.73, 0.99, 0.46], [1.12, -3.84, -1.45], [0.83, -1.69, -1.66]]}, {"site": "O4", "mean": -1.88, "tensor": [[-1.57, 0.36, 0.46], [0.58, -1.81, -0.8], [0.51, -0.75, -2.26]]}, {"site": "O5", "mean": -2.45, "tensor": [[-1.53, -1.16, -0.65], [-1.13, -3.99, -1.37], [-0.83, -1.66, -1.84]]}, {"site": "O6", "mean": -2.27, "tensor": [[-1.68, -1.04, -1.11], [-0.91, -2.6, -1.79], [-0.6, -1.36, -2.51]]}, {"site": "O7", "mean": -1.92, "tensor": [[-2.15, -0.01, -1.15], [-0.04, -1.1, -0.03], [-1.41, 0.07, -2.52]]}, {"site": "O8", "mean": -1.89, "tensor": [[-3.13, 0.08, -0.55], [0.24, -1.18, 0.05], [-1.09, -0.08, -1.36]]}], "infrared_active_frequencies_cm-1": [-99, 59, 83, 113, 114, 131, 137, 140, 141, 156, 160, 162, 168, 172, 200, 208, 210, 237, 241, 244, 254, 267, 286, 296, 300, 300, 313, 337, 345, 354, 363, 389, 398, 399, 417, 419, 424, 429, 524, 533, 540, 545, 554, 555, 570, 570, 602, 604, 635, 643, 908, 918, 928, 934, 985, 986, 1040, 1050, 1055, 1056, 1070, 1075, 1091, 1183, 1199, 1220], "permittivity_that_each_adds": null, "other_optical_frequencies_cm-1": [], "highest_polar_longitudinal_frequency_cm-1": 1224}, "structure": {"cell": {"a": 8.706, "c": 22.192}, "sites": [["Sn", "3a", 0, 0, -0.0005], ["Nb", "3a", 0, 0, 0.216], ["Nb", "3a", 0, 0, 0.4991], ["Nb", "3a", 0, 0, 0.7143], ["P", "9b", 0.0049, 0.2839, 0.1056], ["P", "9b", 0.0022, 0.7153, 0.6076], ["O", "9b", 0.0101, 0.8211, 0.5512], ["O", "9b", 0.0092, 0.819, 0.2651], ["O", "9b", 0.0484, 0.2138, 0.7636], ["O", "9b", 0.0589, 0.2152, 0.0513], ["O", "9b", 0.1546, 0.4757, 0.1162], ["O", "9b", 0.158, 0.4789, 0.8291], ["O", "9b", 0.1637, 0.707, 0.3297], ["O", "9b", 0.1773, 0.7184, 0.6123]], "relaxed_in": "r²SCAN", "starting_structure": "a guess, made by putting other elements into another crystal's structure, and relaxing or resizing it with learned potentials"}, "ground_state": {"method": "r²SCAN", "program": "dft", "energy_above_hull_meV_per_atom": 0, "magnetic_order": "ferromagnetic"}, "notes_on_the_results": {"notes": ["In r²SCAN the gap is under 0.3 eV, so the crystal was relaxed again in PBEsol+U, with a U of 3.5 eV on Nb. These results are for that crystal, and the structure that is given is the one from which it began. The new cell is 0.7% larger, and its gap on the k-mesh is 1.29 eV.", "The least direct gap is only 1.29 eV in PBEsol+U, whose gaps are usually too narrow, so the electronic permittivity and the figures that grow with it may be too large. In our tests r²SCAN's ε∞ was 7% above measurement in GaAs, but 29% in Cu₂O, whose band edge has d states.", "The static permittivity is too unsure to count as a result. A vibration at Γ is imaginary, at 99i cm⁻¹, so in PBEsol+U the crystal would distort, unless zero-point motion or heat holds it. The ions' response holds only at a minimum. From the electrons and the real vibrations alone, the static permittivity would be 10.9 in the plane of a and b and 9.24 along c, with a mean of 10.3. That leaves out a polar vibration that came out imaginary or at zero, so a real crystal's value may be far higher for a field along that vibration's dipole.", "The lowest optical vibration's kinetic energy is 88% O, and the highest one's 65% O and 35% P.", "By site, the lowest vibration's kinetic energy is 41% O3, 20% O7 and 10% O6.", "With so narrow a gap the electronic permittivity can be far off.", "The remaining notes are on the crystal's structure and ground state.", "Without a U, the gap in r²SCAN of a compound with moments on an open d shell can be several times too narrow."]}, "run_times": {"this_property": ["PBEsol+U single point, 2 runs (34 atoms, 25 k-points, spin-polarised): 39 to 54 s each on 4 vCPUs (Intel Xeon).", "PBEsol+U single point (34 atoms, 98 k-points, spin-polarised): 34 s on 16 vCPUs (Intel Xeon).", "PBEsol+U search for the lowest filling of the orbitals (34 atoms, 9 k-points, spin-polarised, light settings): 4.5 min on 4 vCPUs (Intel Xeon).", "PBEsol+U relaxation (34 atoms, 50 k-points, spin-polarised, 11 steps): 85 s on 16 vCPUs (Intel Xeon).", "PBEsol+U single point with band energies, 3 runs (34 atoms, 98 k-points, spin-polarised): from 56 s (bands at 30 k-points) to 2.3 min (bands at 53 k-points) on 16 vCPUs (Intel Xeon), summing to 5.0 min.", "PBEsol+U DFPT Γ-point phonons, permittivity and Born charges with their ground state (34 atoms, 4×4×4 k-mesh, 4×4×4 k-mesh for the field's response in a reduced basis, spin-polarised): 89 min on 32 vCPUs (Intel Xeon).", "Together these used 50 vCPU-hours."]}}